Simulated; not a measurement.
{"formula": "Sr4O(SeO3)Se2", "space_group": "Pm", "property": "Bader charges", "method": {"name": "r²SCAN, with Bader's analysis of the density", "program": "our DFT code", "known_error": "In our tests on over 100 crystals, our DFT code's and VASP's mean charges of an element differed by 0.01 e in the median, and by about 0.3 e at most, in perchlorates, where our DFT code's match a calculation with all the electrons."}, "notes": ["Sites are numbered by element in the order of the structure's list, and are given only where an element's atoms differ by 0.05 e or more.", "A Bader charge is not an oxidation state: in a salt it's usually smaller, and in an alloy it also counts how the atoms share the space.", "Our own script averages the atoms' charges, and gives any maximum of the density on a bond between two like atoms of a non-metal or metalloid to those atoms.", "The remaining notes are on the crystal's structure and ground state.", "The gap in r²SCAN is typically 20 to 30% too narrow, by our tests."], "structure": {"cell": {"a": 4.202, "b": 9.215, "c": 6.625, "beta": 108.35}, "sites": [["Sr", "1a", 0, 0, 0], ["Sr", "1b", 0.0506, 0.5, 0.0975], ["Sr", "2c", 0.7482, 0.2758, 0.4988], ["O", "1a", 0.8819, 0, 0.5886], ["O", "1b", 0.6701, 0.5, 0.332], ["O", "2c", 0.1809, 0.1422, 0.3557], ["Se", "1a", 0.2561, 0, 0.5379], ["Se", "2c", 0.4516, 0.2586, 0.8931]], "relaxed_in": "r²SCAN", "starting_structure": "a calculated one from the Alexandria database"}, "values": {"mean_charges_e": {"Sr": 1.57, "O": -1.33, "Se": -0.33}, "charges_of_unlike_sites_e": {"O1": -1.25, "O2": -1.53, "O3": -1.26, "Se1": 1.92, "Se2": -1.45}, "mean_basin_volumes_Å3": {"Sr": 19.6, "O": 17.1, "Se": 32.3}}, "ground_state": {"method": "r²SCAN", "program": "our DFT code", "energy_above_hull_meV_per_atom": 116, "magnetic_order": "none"}, "run_times": {"this_property": ["Our DFT code, r²SCAN single point with Bader charges (11 atoms, 162 k-points): 37 s on 4 vCPUs (AMD EPYC)."]}}